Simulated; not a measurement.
{"formula": "C14H13O5P", "space_group": "P-1", "property": "relaxed structure and formation energy", "method": {"name": "r²SCAN+rVV10", "program": "dft", "known_error": "On molecular and organic crystals with hydrogen in our tests, none with a Hubbard U, it put 14 formation energies 0.1 eV per atom below their measured enthalpies, and made volumes 5% too small, on average. Its competing phases and elements may have used any of our builds. Put on one zero, their energies agreed within 0.13 meV per atom in nine of ten, but about one magnetic run in fifty ended in another state."}, "notes": ["The hull is built from a list of measured and predicted phases of these elements, in the same method. Most of those were relaxed by a learned potential and then loosely by DFT, which in a few left the potential's cell as it was.", "The formation energy leaves out zero-point energy, which matters with so much hydrogen.", "The cohesive energy is relative to free atoms, and not to free molecules.", "An organic compound can lie far above the hull and still keep, since its bonds change only over high barriers.", "The groups are judged by their atoms' distances, and leave out bonds to metals.", "A label such as C1 counts that element's sites, in the structure's order.", "The formation energy is relative to graphite, H₂ molecules, black P (measured enthalpies usually start from red P or else from white P, which lies higher) and O₂ molecules.", "Our list of phases has no other structure of this formula, so none was compared.", "In a crystal of molecules, the gap in r²SCAN+rVV10 was typically 35 to 45% narrower than by G₀W₀ in our tests."], "values": {"formation_energy_eV_per_atom": -0.428, "energy_above_hull_meV_per_atom": 148, "cohesive_energy_eV_per_atom": 5.16, "band_gap_eV": 2.98, "gap_is_direct": false, "least_direct_gap_eV": 3.01, "density_g_per_cm3": 1.54, "volume_Å3_per_atom": 9.53, "magnetic_order": "none", "covalent_groups_of_non_metals_per_formula_unit": {"C14H13O5P": 1}, "dimensions_of_bonding": 0, "is_polar": false, "nearest_neighbours_Å": {"H–O": 1.01, "C–H": 1.08, "C–O": 1.23, "C–C": 1.38, "P–O": 1.51}, "neighbours": {"C1, C4, C5 and C7": "3 C at 1.39 to 1.50 Å", "C2, C3, C6, C8, C10, C12, C13 and C14": "1 H at 1.08 to 1.09 Å and 2 C at 1.38 to 1.40 Å (C–C–C 119 to 122°)", "C9": "2 O at 1.23 and 1.32 Å (122° apart) and 1 C at 1.48 Å", "C11": "2 H at 1.09 and 1.10 Å (108° apart), 1 C at 1.50 Å and 1 P at 1.80 Å (C–C–P 110°)", "H1, H2, H3, H6, H7, H8, H9, H11, H12 and H13": "1 C at 1.08 to 1.10 Å", "H4, H5 and H10": "1 O at 1.01 Å, facing 1 O at 1.57 to 1.58 Å (O–H···O 173 to 177°)", "P": "3 O (1 at 1.51, 1 at 1.55 and 1 at 1.56 Å) and 1 C at 1.80 Å", "O1": "1 P at 1.51 Å", "O2 and O3": "1 H at 1.01 Å and 1 P at 1.55 to 1.56 Å", "O4": "1 H at 1.01 Å and 1 C at 1.32 Å", "O5": "1 C at 1.23 Å"}, "lowest_mixture_of_other_formulas": [{"formula": "C", "share_of_atoms": 0.364}, {"formula": "CH4", "space_group": "I-43m", "share_of_atoms": 0.303, "formation_energy_eV_per_atom": -0.258, "structure_is_from": "the Materials Project"}, {"formula": "(H3PO4)2·H2O", "space_group": "P2_1/c", "share_of_atoms": 0.288, "formation_energy_eV_per_atom": -1.559, "structure_is_from": "the Materials Project"}, {"formula": "H2O", "space_group": "R-3", "share_of_atoms": 0.045, "formation_energy_eV_per_atom": -1.067, "structure_is_from": "the Materials Project"}], "energy_above_that_mixture_meV_per_atom": 148}, "structure": {"cell": {"a": 6.232, "b": 6.816, "c": 15.299, "alpha": 79.59, "beta": 84.3, "gamma": 80.43}, "sites": [["C", "2i", -0.0028, 0.1016, 0.103], ["C", "2i", 0.0873, 0.3914, 0.769], ["C", "2i", -0.0034, 0.4259, 0.2808], ["C", "2i", 0.0201, 0.7764, 0.2215], ["C", "2i", 0.0895, 0.0275, 0.824], ["C", "2i", 0.1327, 0.7197, 0.9332], ["C", "2i", 0.1883, 0.4073, 0.3234], ["C", "2i", 0.2142, 0.7559, 0.2627], ["C", "2i", 0.2179, 0.052, 0.0592], ["C", "2i", 0.303, 0.9689, 0.7904], ["C", "2i", 0.2719, 0.2128, 0.3815], ["C", "2i", 0.3438, 0.6655, 0.8989], ["C", "2i", 0.2969, 0.5744, 0.3136], ["C", "2i", 0.4295, 0.7916, 0.8271], ["H", "2i", 0.0885, 0.7032, 0.7132], ["H", "2i", 0.0678, 0.6264, 0.9912], ["H", "2i", 0.2371, 0.3786, 0.8015], ["H", "2i", 0.1938, 0.8936, 0.5333], ["H", "2i", 0.2042, 0.5124, 0.5221], ["H", "2i", 0.2151, 0.084, 0.3621], ["H", "2i", 0.3003, 0.8841, 0.2548], ["H", "2i", 0.3671, 0.0661, 0.7331], ["H", "2i", 0.4414, 0.5268, 0.928], ["H", "2i", 0.4261, 0.1539, 0.9686], ["H", "2i", 0.4458, 0.5629, 0.3467], ["H", "2i", 0.4496, 0.1823, 0.3799], ["H", "2i", 0.4048, 0.2489, 0.1998], ["P", "2i", 0.1682, 0.2175, 0.4951], ["O", "2i", 0.0781, 0.7338, 0.5016], ["O", "2i", 0.2509, 0.0093, 0.552], ["O", "2i", 0.2778, 0.3675, 0.5345], ["O", "2i", 0.2746, 0.1969, 0.996], ["O", "2i", 0.3385, 0.8906, 0.0791]], "relaxed_in": "r²SCAN+rVV10", "before_relaxation": {"source": "a measured one from the Crystallography Open Database", "space_group": "P-1", "cell": {"a": 6.387, "b": 6.888, "c": 15.845, "alpha": 79.08, "beta": 85.11, "gamma": 82.48}, "sites": [["C", "2i", 0.0189, 0.0981, 0.1038], ["C", "2i", 0.0418, 0.3871, 0.7689], ["C", "2i", 0.0422, 0.4382, 0.2806], ["C", "2i", 0.0471, 0.7881, 0.225], ["C", "2i", 0.0614, 0.0228, 0.8219], ["C", "2i", 0.1049, 0.7316, 0.9337], ["C", "2i", 0.2186, 0.4327, 0.3268], ["C", "2i", 0.2273, 0.78, 0.2692], ["C", "2i", 0.2301, 0.05, 0.0598], ["C", "2i", 0.2633, 0.9613, 0.7883], ["C", "2i", 0.2999, 0.2434, 0.3863], ["C", "2i", 0.3047, 0.6753, 0.8985], ["C", "2i", 0.3097, 0.6067, 0.3193], ["C", "2i", 0.3814, 0.7907, 0.8254], ["H", "2i", 0.0201, 0.6777, 0.7168], ["H", "2i", 0.0526, 0.6535, 0.9835], ["H", "2i", 0.1609, 0.3869, 0.7989], ["H", "2i", 0.218, 0.9355, 0.5243], ["H", "2i", 0.2323, 0.4897, 0.5114], ["H", "2i", 0.2743, 0.1292, 0.3627], ["H", "2i", 0.2935, 0.8943, 0.2648], ["H", "2i", 0.3194, 0.0387, 0.739], ["H", "2i", 0.3855, 0.5605, 0.9243], ["H", "2i", 0.4051, 0.1432, 0.9778], ["H", "2i", 0.4295, 0.6063, 0.3489], ["H", "2i", 0.4514, 0.239, 0.3896], ["H", "2i", 0.4855, 0.2468, 0.1992], ["P", "2i", 0.1742, 0.2293, 0.4919], ["O", "2i", 0.062, 0.7371, 0.5136], ["O", "2i", 0.2518, 0.0247, 0.5461], ["O", "2i", 0.2612, 0.3759, 0.5376], ["O", "2i", 0.2881, 0.1819, 0.998], ["O", "2i", 0.3398, 0.8873, 0.083]]}}, "measured": ["Measured at an unlisted temperature: a = 6.387 Å, b = 6.888 Å, c = 15.845 Å, α = 79.08°, β = 85.11° and γ = 82.48° (Kan et al., CrystEngComm, 2012; COD 7207464). The relaxed volume is 7.2% smaller. In the measured cell, the relaxed fractional coordinates put the farthest atom 0.52 Å from its measured place."], "notes_on_the_results": {"notes": ["DFT reaches this structure both by itself and after a learned potential has taken the relaxation's first steps. No distortion of lower symmetry was looked for, except any that an order of spins or orbitals brings, so the crystal may be unstable against one.", "Its volume ends 7% smaller than in the measured structure from which it began. The calculation leaves out thermal and zero-point expansion.", "The strongest bonds, judged by their lengths, form separate C₁₄H₁₃PO₅ groups, and the shortest contact between those is H–O at 1.57 Å. Between atoms other than H it is O–O at 2.58 Å.", "No moments survive from a start with parallel spins.", "The band gap is indirect, from the zone-boundary point k = (0, 0, 0.5) to the zone-boundary point k = (0.5, 0.5, 0). The least direct gap lies at the zone-boundary point k = (0.5, 0, 0.5). Here k is in the reciprocal axes of the conventional cell."]}, "run_times": {"relaxation_and_ground_state": ["The learned potential PET-MAD, first guess at the structure, which DFT may not use (66 atoms): 72 s on 4 vCPUs (AMD EPYC).", "r²SCAN+rVV10 single point, 2 runs (66 atoms, 16 k-points, spin-polarised): 9 to 14 s each on 16 vCPUs (AMD EPYC).", "r²SCAN+rVV10 relaxation, 4 runs (66 atoms): from 11 s (18 k-points, 2 steps) to 43 s (16 k-points, 15 steps) on 16 vCPUs (AMD EPYC), summing to 1.7 min.", "r²SCAN+rVV10 single point with band energies, 2 runs (66 atoms, 18 k-points): 15 s (bands at 36 k-points) and 21 s (bands at 70 k-points) on 16 vCPUs.", "Together these used 48 vCPU-minutes."]}}